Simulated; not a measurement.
{"formula": "Ca2RhPt4Ge3", "space_group": "P-4m2", "property": "relaxed structure and formation energy", "method": {"name": "r²SCAN", "program": "our DFT code", "known_error": "On alloys and other crystals with few anions or none in our tests, it missed measured formation enthalpies by 0.05 eV per atom and volumes by 1.5% on average. Its competing phases and elements may have used any of our builds. Put on one zero, their energies agreed within 0.13 meV per atom in nine of ten, but about one magnetic run in fifty ended in another state."}, "notes": ["A learned potential took the relaxation's first steps, and DFT finished it. No distortion of lower symmetry was looked for, except any that an order of spins or orbitals brings, so the crystal may be unstable against one.", "The values with spin–orbit coupling rest on a further run, with no atom moved. All the others leave it out. In our tests on six compounds, our DFT code and VASP differed by 0.01 eV per atom on average in the coupling's effect on the formation energy.", "The hull is built from a list of measured and predicted phases of these elements, in the same method. Most of those were relaxed by a learned potential and then loosely by DFT, which in a few left the potential's cell as it was.", "In our tests the cohesive energies of 22 transition metals missed by 0.4 eV per atom on average, and a compound carries its elements' errors in proportion.", "The states at the Fermi level are averaged over about 0.1 eV.", "A label such as Pt1 counts that element's sites, in the structure's order.", "The formation energy is relative to fcc Ca, fcc Rh, fcc Pt and diamond Ge.", "Our list of phases has no other structure of this formula, so none was compared."], "values": {"formation_energy_eV_per_atom": -0.743, "energy_above_hull_meV_per_atom": 107, "cohesive_energy_eV_per_atom": 5.14, "band_gap_eV": 0.0, "states_at_fermi_level_per_eV_per_atom": 0.53, "unenhanced_sommerfeld_coefficient_mJ_per_K2_per_mol_of_atoms": 1.26, "density_g_per_cm3": 10.73, "volume_Å3_per_atom": 18.27, "magnetic_order": "none", "formation_energy_with_spin_orbit_eV_per_atom": -0.725, "band_gap_with_spin_orbit_eV": 0.0, "states_at_fermi_level_with_spin_orbit_per_eV_per_atom": 0.53, "dimensions_of_bonding": 3, "is_polar": false, "nearest_neighbours_Å": {"Pt–Ge": 2.38, "Rh–Pt": 2.62, "Ca–Pt": 3.06}, "neighbours": {"Ca": "8 Pt (4 at 3.06 and 4 at 3.49 Å), 6 Ge (4 at 3.15 and 2 at 3.40 Å) and 2 Rh at 3.40 Å", "Rh": "4 Pt at 2.62 Å, 4 Ge at 2.87 Å and 4 Ca at 3.40 Å [distorted cuboctahedron]", "Pt1 and Pt2": "4 Ge at 2.53 Å, 4 Pt at 2.87 Å and 4 Ca at 3.49 Å", "Pt3": "3 Ge (1 at 2.38 and 2 at 2.62 Å), 2 Rh at 2.62 Å and 4 Ca at 3.06 Å", "Ge1": "4 Pt at 2.62 Å, 4 Rh at 2.87 Å and 4 Ca at 3.40 Å [distorted cuboctahedron]", "Ge2": "5 Pt (1 at 2.38 and 4 at 2.53 Å) and 4 Ca at 3.15 Å"}, "lowest_mixture_of_other_formulas": [{"formula": "CaPt3Ge2", "space_group": "C2/m", "share_of_atoms": 0.6, "formation_energy_eV_per_atom": -0.8, "structure_is_from": "Alexandria"}, {"formula": "CaRh2Ge2", "space_group": "I4/mmm", "share_of_atoms": 0.25, "formation_energy_eV_per_atom": -0.867, "structure_is_from": "the Materials Project"}, {"formula": "CaPt2", "space_group": "Fd-3m", "share_of_atoms": 0.15, "formation_energy_eV_per_atom": -1.024, "structure_is_from": "the Materials Project"}], "energy_above_that_mixture_meV_per_atom": 107}, "structure": {"cell": {"a": 4.053, "c": 11.127}, "sites": [["Ca", "2g", 0, 0.5, 0.2452], ["Rh", "1a", 0, 0, 0], ["Pt", "1c", 0.5, 0.5, 0.5], ["Pt", "1d", 0, 0, 0.5], ["Pt", "2g", 0, 0.5, 0.8505], ["Ge", "1b", 0.5, 0.5, 0], ["Ge", "2g", 0, 0.5, 0.6364]], "relaxed_in": "r²SCAN", "before_relaxation": {"source": "a calculated one from the Alexandria database", "space_group": "P-4m2", "cell": {"a": 4.063, "c": 11.353}, "sites": [["Ca", "2g", 0, 0.5, 0.2444], ["Rh", "1a", 0, 0, 0], ["Pt", "1c", 0.5, 0.5, 0.5], ["Pt", "1d", 0, 0, 0.5], ["Pt", "2g", 0, 0.5, 0.8479], ["Ge", "1b", 0.5, 0.5, 0], ["Ge", "2g", 0, 0.5, 0.636]]}}, "notes_on_the_results": {"notes": ["No lower state came from starting with parallel or opposed spins."]}, "run_times": {"relaxation_and_ground_state": ["The learned potential PET-MAD, first guess at the structure, which DFT may not use (10 atoms): 12 s on 4 vCPUs (AMD EPYC).", "Our DFT code, r²SCAN single point, 8 runs (10 atoms): from 15 s (200 k-points, light settings) to 35 s (196 k-points, spin-polarised, light settings) on 4 vCPUs (Intel Xeon), summing to 3.3 min.", "Our DFT code, r²SCAN single point, 3 runs (20 atoms, spin-polarised, light settings): from 31 s (100 k-points) to 62 s (128 k-points) on 16 vCPUs (Intel Xeon), summing to 2.1 min.", "Our DFT code, r²SCAN relaxation (10 atoms, 196 k-points, 6 steps): 42 s on 4 vCPUs (Intel Xeon).", "Our DFT code, r²SCAN single point with band energies (10 atoms, 256 k-points, bands at 126 k-points): 13 s on 16 vCPUs (Intel Xeon).", "Our DFT code, r²SCAN single point with density of states (10 atoms, 147 k-points, 1,176-point k-mesh for the density of states): 37 s on 4 vCPUs (Intel Xeon).", "Our DFT code, r²SCAN+SOC single point with density of states (10 atoms, 147 k-points, 1,176-point k-mesh for the density of states): 59 s on 16 vCPUs (Intel Xeon).", "Together these used 71 vCPU-minutes."]}}